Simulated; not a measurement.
{"formula": "CaY3Fe", "space_group": "Pm-3m", "property": "optical response and colour of a metal", "method": {"name": "r²SCAN", "program": "dft", "known_error": "In our tests on 21 metals, its reflectance near 633 nm missed the measured one by 4 percentage points in the median, but by 19 to 28 in copper, TiN and AuAl₂, and in an earlier test by 38 in VN."}, "notes": ["The spectrum is that of independent particles, without local fields or spin–orbit coupling. The free electrons' damping isn't calculated, but taken as 0.1 eV. The transitions between bands are smeared by 0.1 eV, and their lifetimes, which would smooth peaks and dips, are left out.", "A reflectance is a flat surface's at normal incidence, and the colour is that of its mirror reflection in daylight. They and ε are means over polarisations. The film is free-standing and has that mean ε, and the sunlight is AM1.5G. The sphere is far smaller than the wavelength, and a value for a range is a mean over photon energy. The dip is the lowest clear local minimum from 390 to 750 nm, and its place is only rough.", "These are the figures of the magnetic order that is given, and can change much with that order. The plasma energy and colour can be far off if the moments are false.", "The lowest plasmon is taken as the first energy at which ε₁ rises through zero with an ε₂ under 2, or under 5 if that zero is sharp. The strongest peak of energy loss can lie far higher. Over 8 eV ε₁ often grazes zero, so the plasmon can be many eV wide, and another zero could have counted. Its energy hasn't been tested against measurement.", "The remaining notes are on the crystal's structure and ground state.", "r²SCAN puts the magnetic metals Cr, Fe and Co too low in energy beside many of their compounds, so one that has been made can seem unstable, most of all where that element is among its competing phases.", "r²SCAN can give a metal moments that are too large, or that the real one lacks, and can choose the wrong order."], "values": {"unscreened_plasma_energy_of_free_electrons_eV": 2.9, "lowest_plasmon_eV": 10.95, "interband_onset_eV": null, "reflectance_percent": {"450 nm": 51, "550 nm": 53, "633 nm": 58, "650 nm": 57}, "permittivity_at_633_nm": {"ε1": -5.1, "ε2": 18}, "dip_in_reflectance": {"wavelength_nm": 480, "reflectance_percent": 50}, "interband_ε2": {"0.5 eV": 45, "0.75 eV": 32, "1 eV": 24, "1.25 eV": 20, "1.5 eV": 26, "2 eV": 17, "3 eV": 11, "5 eV": 3.6}, "plasmonic_quality_−ε1/ε2_at_633_nm": 0.29, "colour_CIELAB": {"L*": 79, "a*": 3, "b*": 4, "C*": 5}, "sunlight_absorbed_by_an_opaque_piece_percent": 44, "daylight_through_a_10_nm_film_percent": 32, "absorption_of_a_small_sphere_in_water_um2_per_um3": {"400 to 700 nm": 22, "700 to 1350 nm": 6.1}, "mean_interband_ε2_from_800_to_2500_nm": 28}, "structure": {"cell": {"a": 5.403}, "sites": [["Ca", "1a", 0, 0, 0], ["Y", "3c", 0, 0.5, 0.5], ["Fe", "1b", 0.5, 0.5, 0.5]], "relaxed_in": "r²SCAN", "starting_structure": "a calculated one from the Alexandria database"}, "ground_state": {"method": "r²SCAN", "program": "dft", "energy_above_hull_meV_per_atom": 169, "magnetic_order": "ferrimagnetic"}, "notes_on_the_results": {"notes": ["The mean ε₁ first rises through zero at 1.05 eV, but with an ε₂ of 24 that is too damped to count as a plasmon. The lowest zero that is sharp, or has little loss, is the plasmon at 10.95 eV.", "Up to 8 eV, the mean ε₂ of the transitions between bands has a local peak of 4.9 at 7.1 eV. It is already over 1 at 0.3 eV, the lowest energy that is looked at, so no onset is given. A clear window, in which it stays under 1 just above the plasmon, is looked for only where the plasmon lies under 5 eV.", "Between 0.5 and 5 eV, a small sphere of it in water absorbs with its most prominent peak at 4.00 eV, where its cross-section for each volume is 115 μm² per μm³ and ε is −2.4 + 3.3i. The sphere's plasmon needs ε₁ near −3.5 and a small ε₂."]}, "run_times": {"this_property": ["r²SCAN single point with independent-particle optics (5 atoms, 1,024 k-points, 99 bands, k·p interpolation between the k-points, spin-polarised): 3.0 min on 4 vCPUs (Intel Xeon)."]}}